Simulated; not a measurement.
{"property": "adsorption energy", "adsorbate": "RuCp2", "adsorbate_name": "bis(cyclopentadienyl)ruthenium", "adsorbate_formula": "C10H10Ru", "surface": "θ-TaN(0001), with a full layer of NH in the places of the next N", "series": ["Adsorption of compounds of Ru on θ-TaN(0001), with a full layer of NH in the places of the next N, changing the ligands", "Adsorption of the compounds MCp2 on θ-TaN(0001), with a full layer of NH in the places of the next N, changing the central atom M", "Adsorption of RuCp2 on NHx-ended nitrides, changing the nitride"], "definition": "The energy of the slab with one adsorbate, less those of the relaxed clean slab and the free adsorbate, so that a negative one means binding. It has no zero-point, thermal or spin–orbit term.", "method": "Plane-wave PAW DFT, with a dipole correction and Gaussian smearing of 0.2 eV, extrapolated to none. r²SCAN+rVV10 relaxed the slabs at a cutoff of 570 eV with a shifted 2×2 mesh, and their energies are single points with a shifted 3×3 mesh. rev-vdW-DF2 and vdW-DF2 each relaxed the lowest structure and its references again, with no search of its own (so a looser form may be lower in it) and with the slab scaled to its own lattice, at 510 eV (570 for vdW-DF2). The free adsorbate is in a box, at Γ with 0.01 eV of smearing, relaxed from a conformer that the learned potential OrbMol chose. The DFT code's cutoffs are the middle of a smooth edge, and its single points have its search for lower electronic states. The slab's runs have no spin, and that with the adsorbate was tested for a magnetic state.", "slab": "The slab was cut from the bulk crystal, with 7 atomic layers, and Ta outermost on both sides. The lowest 3 are held at the bulk's places. Its cell has 48 Ta, 48 N and 12 H, and one adsorbate on one side, which is 1.12 per nm².", "search": "The learned potential PET-MAD with D3 and another learned potential proposed poses from 240 starts and 48 further moves. DFT took a few steps in 14 trials, and went on to relax 4. The search was for the whole molecule, and didn't look for its reactions, whose products may lie much lower. A further search with PET-MAD, from 80 more starts, let the molecule's ligands slip on its metal, and DFT's trials include its best whole poses. Starts were put in contact, so a barrier may lie between the gas and a structure here.", "known_errors": "This sort of face wasn't checked against measurements. On others r²SCAN+rVV10 mostly bound small adsorbates too strongly, with mean errors of 23% for atoms, radicals and CO on bare metals, 31% for other molecules there and 41% on bare conducting compounds. Against the RPA on its own structures, on Cu, Ru, Mo and TiN, r²SCAN+rVV10 bound molecules more strongly by 0.42 eV on average (44%, in 38 cases), and atoms and radicals by 0.45 eV (12%, in 17). rev-vdW-DF2 did so by 21% and 13%. In 70 random cases, two searches that were at least as thorough as this one differed by over 0.05 eV in five (by up to 1.2 eV, or about 50%), and in a sixth only one of them found a minimum with the molecule whole. So a lower structure is missed in a few per cent or more. In 25 cases, 1.3 to 2 times the area moved the energy by 0.02 eV on average (1%), and 0.19 at most. On ten metallic faces two more held layers moved CO's and O's energies by 0.06 eV on average (2%), and by 0.13 at most.", "notes": ["θ-TaN has the structure of WC, and isn't the usual hexagonal phase, ε. Barrier films are mostly cubic or amorphous. The full, ordered layer is an idealised ending."], "adsorption_energy_eV": {"r²SCAN+rVV10": -0.64, "rev-vdW-DF2": -0.51, "vdW-DF2": -0.52}, "agreement": "The 3 functionals agree on the sign. They span 0.13 eV, or 20% of r²SCAN+rVV10's value.", "log10_of_the_desorption_rate_per_s": {"about": "Only an estimate, which takes the binding energy for the barrier. Its prefactor of 1e16 per second is assumed, and could be off by two or three powers of ten. Each 0.1 eV of error in the energy is about another, and r²SCAN+rVV10 mostly binds too strongly, so the true rate is probably higher, and may lie outside the range. A reaction may come first.", "150 °C": {"r²SCAN+rVV10": 8, "range_over_the_functionals": [8, 10]}, "300 °C": {"r²SCAN+rVV10": 10, "range_over_the_functionals": [10, 12]}}, "in_r²SCAN+rVV10": {"geometry": {"about": "A bond here is a distance within 0.4 Å of the sum of two covalent radii, or 0.3 Å with H.", "binding": "No atom of it is within bonding distance of the surface, and it has no ordinary hydrogen bond.", "pair_that_comes_nearest_to_a_bond_ang": {"adsorbate C to surface H": 2.5}, "height_of_its_lowest_C_over_the_outermost_N_ang": 3.24, "largest_move_in_the_slab_but_for_H_ang": {"N": 0.02}, "shortest_distance_to_its_periodic_images_ang": 4.64}, "parts_of_the_energy_eV": {"straining_the_slab": 0.02, "straining_the_adsorbate": 0.0, "between_its_periodic_images_without_the_slab": -0.01, "joining_the_two_in_those_shapes": -0.65}, "rVV10's_term_within_the_whole_eV": -0.51, "bader_charges_e": {"net_on_the_adsorbate's_atoms": -0.01}, "dipole_of_the_free_adsorbate_debye": 0.0, "work_function_clean_and_covered_eV": [2.97, 2.92], "structure": {"about": "In Å, from the slab's nearest atom, with z along the outward normal.", "cell_ang": [[10.15, 0.0, 0.0], [-5.075, 8.79, 0.0], [0.0, 0.0, 32.0]], "adsorbate": ["Ru -1.31 2.26 3.23", "C -3.23 3.23 3.60", "C -2.84 3.46 2.24", "C -1.60 4.18 2.25", "C -1.24 4.40 3.61", "C -2.24 3.82 4.45", "H -4.12 2.71 3.92", "H -3.38 3.14 1.36", "H -1.05 4.51 1.38", "H -0.36 4.93 3.96", "H -2.25 3.82 5.52", "C -1.01 0.34 2.26", "C -1.39 0.12 3.62", "C -0.40 0.71 4.46", "C 0.60 1.29 3.62", "C 0.22 1.06 2.26", "H -1.56 0.01 1.39", "H -2.27 -0.40 3.96", "H -0.39 0.72 5.54", "H 1.49 1.81 3.95", "H 0.77 1.38 1.38"], "nearest_atoms_of_the_slab": ["H 0.00 0.00 0.00", "H -2.63 4.55 0.00", "H -2.55 1.55 0.02", "H -5.17 3.02 0.02", "H 2.54 1.53 0.02", "H -2.60 -1.44 0.02", "H -0.08 2.99 0.03", "H -0.03 5.98 0.02", "N -2.59 4.48 -1.00", "N -0.04 0.06 -1.01", "N -5.13 3.01 -0.99", "N 2.50 1.54 -0.99", "N -0.05 5.94 -0.99", "N -2.58 1.54 -0.99", "N -2.59 -1.40 -0.99", "N -0.05 3.00 -0.99", "H -0.04 -2.84 0.02", "H 2.48 -1.39 0.02", "Ta -3.43 3.00 -2.22", "Ta -0.90 4.46 -2.22", "H -5.12 0.08 0.02", "H 2.49 4.48 0.02"]}}, "as_the_other_functionals_relaxed_it": {"rev-vdW-DF2": {"lattice_longer_by_percent": 0.3, "distance_from_its_C_to_H_ang": 2.58}, "vdW-DF2": {"lattice_longer_by_percent": 2.7, "distance_from_its_H_to_H_ang": 2.15}}, "orbital_levels_from_the_vacuum_eV": {"about": "An empty level within 1.2 eV of the vacuum is left out.", "r²SCAN+rVV10": {"free_adsorbate": {"highest_filled": -4.82}}}, "runs_below": "They are those on the slab with its adsorbate, and any that ran out of memory. The references' had like inputs, and are left out with their warnings. The first steps were stopped after six on purpose, which the DFT code can call a failure.", "run_times": ["relaxations with a learned potential, and not DFT (129 atoms): 42 s on one shared H100.", "search for poses with the learned potential PET-MAD-S 1.6.0 and D3, 2 runs (129 atoms): 1,352 to 1,424 s each on 16 vCPUs (AMD EPYC).", "r²SCAN+rVV10 first steps from several poses in the DFT code, 4 runs (129 atoms): 692 to 1,962 s each on 8 vCPUs (AMD EPYC, Intel Xeon).", "r²SCAN+rVV10 relaxation, 6 runs (129 atoms): 146 to 1,871 s each on 8 vCPUs (AMD EPYC, Intel Xeon).", "r²SCAN+rVV10 single point (129 atoms): 11,626 s on 16 vCPUs (AMD EPYC).", "r²SCAN+rVV10 single point (129 atoms): 1,421 s on 8 vCPUs (AMD EPYC).", "run in the DFT code that needed more memory: 1,282 s on 8 vCPUs (AMD EPYC).", "rev-vdW-DF2 relaxation (129 atoms): 789 s on 8 vCPUs (AMD EPYC).", "rev-vdW-DF2 single point (129 atoms): 272 s on 8 vCPUs (AMD EPYC).", "vdW-DF2 relaxation (129 atoms): 604 s on 8 vCPUs (AMD EPYC).", "vdW-DF2 single point (129 atoms): 206 s on 8 vCPUs (AMD EPYC)."]}